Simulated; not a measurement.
{"formula": "C10H12Se4", "space_group": "P2_1/c", "property": "relaxed structure and formation energy", "method": {"name": "r²SCAN+rVV10", "program": "dft", "known_error": "On molecular and organic crystals with hydrogen in our tests, none with a Hubbard U, it put 14 formation energies 0.1 eV per atom below their measured enthalpies, and made volumes 5% too small, on average. Its competing phases and elements may have used any of our builds. Put on one zero, their energies agreed within 0.13 meV per atom in nine of ten, but about one magnetic run in fifty ended in another state."}, "notes": ["The hull is built from a list of measured and predicted phases of these elements, in the same method. Most of those were relaxed by a learned potential and then loosely by DFT, which in a few left the potential's cell as it was.", "The formation energy leaves out zero-point energy, which matters with so much hydrogen.", "The cohesive energy is relative to free atoms, and not to free molecules.", "An organic compound can lie far above the hull and still keep, since its bonds change only over high barriers.", "The groups are judged by their atoms' distances, and leave out bonds to metals.", "A label such as C1 counts that element's sites, in the structure's order.", "Our list of phases has no other structure of this formula, so none was compared.", "In a crystal of molecules, the gap in r²SCAN+rVV10 was typically 35 to 45% narrower than by G₀W₀ in our tests."], "values": {"formation_energy_eV_per_atom": 0.183, "energy_above_hull_meV_per_atom": 331, "cohesive_energy_eV_per_atom": 4.28, "band_gap_eV": 3.11, "gap_is_direct": true, "least_direct_gap_eV": 3.11, "density_g_per_cm3": 2.44, "volume_Å3_per_atom": 11.74, "magnetic_order": "none", "covalent_groups_of_non_metals_per_formula_unit": {"C10H12Se4": 1}, "dimensions_of_bonding": 0, "is_polar": false, "nearest_neighbours_Å": {"C–H": 1.09, "C–C": 1.22, "C–Se": 1.81}, "neighbours": {"C1 and C2": "2 H at 1.09 Å (109° apart), 1 C at 1.52 Å and 1 Se at 1.97 to 1.98 Å (C–C–Se 112 to 113°)", "C3": "2 H at 1.09 and 1.10 Å (107° apart) and 2 C at 1.52 Å (C–C–C 110°)", "C4 and C5": "1 C at 1.22 Å and 1 Se at 1.81 Å (C–C–Se 174 to 175°)", "H1, H2, H3, H4, H5 and H6": "1 C at 1.09 to 1.10 Å", "Se1 and Se2": "2 C at 1.81 to 1.98 Å (98° apart)"}, "lowest_mixture_of_other_formulas": [{"formula": "CH4", "space_group": "I-43m", "share_of_atoms": 0.577, "formation_energy_eV_per_atom": -0.258, "structure_is_from": "the Materials Project"}, {"formula": "C", "share_of_atoms": 0.269}, {"formula": "Se", "share_of_atoms": 0.154}], "energy_above_that_mixture_meV_per_atom": 331}, "structure": {"cell": {"a": 4.466, "b": 13.394, "c": 10.242, "beta": 94.68}, "sites": [["C", "4e", 0.0108, 0.0415, 0.2609], ["C", "4e", 0.0368, 0.1792, 0.423], ["C", "4e", 0.2188, 0.1032, 0.3535], ["C", "4e", 0.4012, 0.6286, 0.7729], ["C", "4e", 0.464, 0.1844, 0.6481], ["H", "4e", 0.1174, 0.6455, 0.0124], ["H", "4e", 0.0887, 0.7286, 0.1464], ["H", "4e", 0.1405, 0.4936, 0.1888], ["H", "4e", 0.1208, 0.5884, 0.3097], ["H", "4e", 0.3427, 0.0545, 0.4249], ["H", "4e", 0.384, 0.1418, 0.2988], ["Se", "4e", 0.2338, 0.546, 0.6473], ["Se", "4e", 0.291, 0.2268, 0.0313]], "relaxed_in": "r²SCAN+rVV10", "before_relaxation": {"source": "a measured one from the Crystallography Open Database", "space_group": "P2_1/c", "cell": {"a": 4.576, "b": 13.449, "c": 10.378, "beta": 95.94}, "sites": [["C", "4e", 0.0199, 0.0425, 0.2591], ["C", "4e", 0.0513, 0.1792, 0.4216], ["C", "4e", 0.2257, 0.1038, 0.3521], ["C", "4e", 0.3997, 0.6281, 0.7755], ["C", "4e", 0.4764, 0.183, 0.6463], ["H", "4e", 0.0761, 0.6436, 0.0222], ["H", "4e", 0.0773, 0.7173, 0.1433], ["H", "4e", 0.1073, 0.5014, 0.1906], ["H", "4e", 0.1084, 0.5879, 0.2965], ["H", "4e", 0.3347, 0.0594, 0.4163], ["H", "4e", 0.3702, 0.1387, 0.3035], ["Se", "4e", 0.2322, 0.545, 0.6482], ["Se", "4e", 0.3043, 0.2274, 0.0281]]}}, "measured": ["Measured at 200 K: a = 4.576 Å, b = 13.449 Å, c = 10.378 Å and β = 95.94° (Werz et al., Organic Letters, 2002; COD 1507429). The relaxed volume is 3.9% smaller. In the measured cell, the relaxed fractional coordinates put every atom but H within 0.08 Å of its measured place, and every H within 0.23 Å. A measured place of H is often rough, above all where it was found with X-rays, which hardly see H and put it too near the atom that it is bonded to. One C atom's nearest C in the measured crystal lies at 1.20 Å, and in the relaxed one those two lie 1.22 Å apart. Either the calculation or the measurement may be at fault, since published coordinates are often much less sure than the cell."], "notes_on_the_results": {"notes": ["DFT reaches this structure both by itself and after a learned potential has taken the relaxation's first steps. No distortion of lower symmetry was looked for, except any that an order of spins or orbitals brings, so the crystal may be unstable against one.", "The strongest bonds, judged by their lengths, form separate C₁₀H₁₂Se₄ groups, and the shortest contact between those is C–H at 2.62 Å. Between atoms other than H it is C–C at 3.56 Å.", "The formation energy is relative to graphite, H₂ molecules and trigonal Se.", "No moments survive from a start with parallel spins.", "The band gap is direct, at a point near k = (0.23, 0, −0.01). Here k is in the reciprocal axes of the conventional cell."]}, "run_times": {"relaxation_and_ground_state": ["The learned potential PET-MAD, first guess at the structure, which DFT may not use (52 atoms): 23 s on 4 vCPUs (Intel Xeon).", "r²SCAN+rVV10 single point, 2 runs (52 atoms, 20 k-points, spin-polarised): 13 to 14 s each on 16 vCPUs (AMD EPYC).", "r²SCAN+rVV10 relaxation, 5 runs (52 atoms): from 12 s (12 k-points, 7 steps) to 21 s (20 k-points, 11 steps) on 16 vCPUs, summing to 84 s.", "r²SCAN+rVV10 single point with band energies, 3 runs (52 atoms, 20 k-points): from 10 s (bands at 10 k-points) to 19 s (bands at 59 k-points) on 16 vCPUs, summing to 46 s.", "Together these used 43 vCPU-minutes."]}}